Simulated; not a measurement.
{"material": "amorphous Nb₃₆Ti₃₆Ta₂₈ oxide", "family": "optical oxide films and glasses", "design": {"base": "Ta", "second": "Nb", "second_percent": 36, "third": "Ti", "third_percent": 36, "fourth": null, "fourth_percent": 0}, "nominal_atomic_percent": {"Nb": 10.84, "O": 69.88, "Ta": 8.43, "Ti": 10.84}, "method": "One cell of this glass, which learned potentials quenched from the melt and DFT then relaxed. One cell's values scatter about the glass's. Springs kept the hot anions from pairing. So fast a quench leaves more disorder than a real glass has, and the composition may really crystallise or unmix. VASP then calculated the cells in r²SCAN+rVV10 at one k-point, without spin. A learned potential proposes how the ions follow a strain or a field, and directions in which it slides are pinned. That can leave one cell's modulus a fifth too high. The moduli are Voigt's averages, an upper bound. Neighbours are counted within 1.32 times the cation's usual distance to its three nearest anions, and their means are over the cations. The mean bond length averages each kind of bond's median. The formation energy is from the elements' crystals and molecules, with no correction. The electrons' responses are plain r²SCAN's. The spectrum is of independent electrons on a finer mesh, with the empty bands raised by HSE06's shift. Tauc's line is fitted where α is 30,000 to 200,000 per cm, and no gap is given where it ends well below the cells' lowest transitions. The index is at 633 nm, from ε∞ in a finite field, with that spectrum's dispersion.", "check_against_measurements": {"summary": "Against measurements on dense films and bulk glasses of oxides and oxynitrides, this method's mean error, and its root-mean-square error in a change, were: density 1% low and 5% (45 cases); Young's modulus 18% low and 21% (29 cases); index 1% high and 3% (34 cases); dielectric constant κ 3% low and 37% (76 cases); Tauc gap 13% low and 23% (31 cases, and 1 with no value). Over amorphous materials of all sorts, they were 1% high and 2% for 50 bond lengths, and 1% high and 13% for 53 coordination numbers. No formation energy or thermal conductivity was compared.", "properties": {"density": {"bar": "met", "least_change_taken_as_resolved": "12%"}, "Young's modulus": {"bar": "missed, with an error in a change of 21% (23% among films), against a bar of 11% and 64% for predicting no change", "least_change_taken_as_resolved": "26%"}, "refractive index": {"bar": "missed, with an error in a change of 4.1% among films, against a bar of 3.5% and 19% for predicting no change", "least_change_taken_as_resolved": "7%"}, "dielectric constant κ": {"bar": "missed, with an error in a change of 37% (45% among films), against a bar of 15% and 90% for predicting no change", "least_change_taken_as_resolved": "57%"}, "Tauc gap": {"bar": "missed, with an error in a change of 23%, against a bar of 9% and 39% for predicting no change", "least_change_taken_as_resolved": "26%"}, "mean bond length": {"bar": "missed, with an error in a change of 2.7% among films, against a bar of 2% and 22% for predicting no change", "least_change_taken_as_resolved": "4%"}, "mean coordination number": {"bar": "missed, with an error in a change of 13% (15% among films), against a bar of 10% and 69% for predicting no change", "least_change_taken_as_resolved": "17%"}}}, "atoms_in_the_cell": {"Nb": 11, "O": 72, "Ta": 9, "Ti": 11}, "density_g_per_cm3": 5.019, "youngs_modulus_gpa": 76.856, "mean_coordination": 5.387, "mean_bond_length_angstrom": 1.938, "formation_energy_ev_per_atom": -3.016, "bulk_modulus_gpa": 58.309, "shear_modulus_gpa": 30.015, "failures": [], "structure_from_the_learned_potential": {"cubic_cell_side_angstrom": 11.271, "positions_angstrom": {"Nb": [[3.863, 9.442, 1.861], [4.408, 1.28, 2.805], [5.032, 4.785, 7.065], [10.068, 3.073, 0.816], [10.136, 7.639, 2.563], [11.244, 4.657, 7.782], [4.159, 4.364, 2.387], [6.479, 10.605, 8.689], [10.013, 9.371, 7.843], [11.129, 10.151, 4.704], [2.838, 7.88, 9.917]], "O": [[10.804, 11.27, 8.946], [4.045, 5.463, 5.239], [4.16, 6.223, 2.745], [5.224, 10.743, 10.057], [9.777, 2.256, 10.423], [2.933, 11.195, 2.271], [10.102, 10.828, 6.233], [7.699, 7.096, 9.883], [0.353, 10.496, 2.736], [3.143, 4.826, 7.324], [7.458, 1.5, 5.072], [2.88, 8.153, 8.102], [3.323, 3.462, 10.285], [6.344, 8.857, 8.059], [9.061, 1.766, 7.453], [0.936, 6.073, 7.139], [6.694, 9.649, 5.578], [10.323, 2.397, 5.075], [10.35, 5.685, 9.1], [4.555, 3.085, 3.889], [6.955, 4.037, 10.52], [8.099, 6.519, 5.657], [8.294, 3.912, 4.27], [0.353, 4.231, 0.412], [10.988, 3.809, 2.712], [10.071, 7.559, 0.645], [6.038, 3.743, 5.869], [5.425, 8.483, 1.421], [1.468, 9.281, 9.939], [9.646, 4.486, 6.761], [5.887, 6.421, 7.292], [2.063, 6.229, 10.061], [3.571, 8.774, 3.518], [2.388, 7.314, 5.351], [4.472, 0.501, 4.532], [9.065, 9.228, 2.44], [1.433, 0.632, 0.185], [1.144, 3.653, 6.142], [7.169, 9.594, 10.966], [1.36, 1.751, 3.622], [9.645, 0.118, 3.927], [0.61, 6.781, 2.324], [5.338, 3.726, 8.546], [0.439, 8.952, 7.08], [9.106, 5.111, 0.208], [2.102, 4.535, 3.76], [10.76, 8.395, 4.338], [5.501, 1.832, 0.022], [8.054, 0.371, 1.281], [2.574, 4.902, 1.171], [5.693, 0.335, 7.34], [7.412, 0.861, 9.839], [10.347, 10.326, 0.392], [1.593, 10.269, 5.256], [5.111, 4.51, 0.68], [10.123, 8.377, 9.4], [4.739, 7.579, 10.197], [8.473, 10.576, 8.378], [0.894, 3.689, 9.09], [6.273, 4.417, 2.752], [8.376, 3.213, 1.605], [5.238, 10.971, 1.665], [11.193, 5.351, 4.762], [5.79, 7.472, 4.848], [2.853, 8.623, 0.585], [8.771, 8.399, 6.948], [10.666, 1.448, 1.639], [3.907, 9.602, 6.276], [3.391, 2.549, 1.845], [6.247, 1.721, 2.739], [7.054, 6.567, 1.027], [9.135, 6.289, 3.188]], "Ta": [[6.606, 3.008, 4.192], [9.31, 5.268, 5.02], [9.438, 6.713, 10.375], [6.912, 7.879, 6.389], [6.354, 7.909, 11.13], [0.42, 10.691, 10.513], [6.483, 0.227, 0.253], [2.123, 5.308, 5.719], [7.231, 4.676, 0.961]], "Ti": [[5.176, 3.365, 10.387], [9.537, 10.95, 2.068], [4.165, 7.13, 4.294], [2.229, 8.824, 6.429], [5.222, 10.698, 5.797], [0.492, 3.184, 4.348], [1.198, 0.714, 2.135], [1.884, 4.419, 10.53], [1.043, 5.063, 2.193], [9.158, 1.152, 5.604], [9.136, 1.064, 9.04]]}}, "structure_relaxed_by_dft": {"cubic_cell_side_angstrom": 11.272, "positions_angstrom": {"Nb": [[3.873, 9.462, 1.849], [4.38, 1.284, 2.821], [5.045, 4.798, 7.053], [10.059, 3.077, 0.855], [10.135, 7.639, 2.565], [11.254, 4.658, 7.765], [4.144, 4.38, 2.437], [6.461, 10.593, 8.696], [10.002, 9.39, 7.851], [11.139, 10.098, 4.814], [2.836, 7.879, 9.918]], "O": [[10.766, 11.257, 8.979], [4.062, 5.466, 5.196], [4.142, 6.265, 2.702], [5.208, 10.729, 10.08], [9.769, 2.229, 10.474], [2.923, 11.21, 2.258], [10.114, 10.876, 6.299], [7.712, 7.089, 9.869], [0.326, 10.474, 2.808], [3.151, 4.836, 7.304], [7.452, 1.485, 5.083], [2.811, 8.206, 8.097], [3.323, 3.446, 10.294], [6.341, 8.863, 8.028], [9.064, 1.79, 7.468], [0.941, 6.083, 7.115], [6.726, 9.663, 5.522], [10.325, 2.391, 5.053], [10.376, 5.694, 9.097], [4.525, 3.072, 3.929], [6.973, 4.015, 10.552], [8.137, 6.529, 5.634], [8.286, 3.909, 4.285], [0.343, 4.23, 0.415], [10.994, 3.802, 2.714], [10.096, 7.55, 0.645], [6.036, 3.707, 5.894], [5.438, 8.517, 1.384], [1.424, 9.247, 9.964], [9.663, 4.495, 6.742], [5.895, 6.447, 7.243], [2.063, 6.223, 10.05], [3.616, 8.813, 3.519], [2.403, 7.312, 5.32], [4.471, 0.492, 4.544], [9.036, 9.201, 2.462], [1.386, 0.616, 0.207], [1.163, 3.655, 6.134], [7.193, 9.616, 10.928], [1.402, 1.77, 3.601], [9.639, 0.053, 4.004], [0.635, 6.804, 2.341], [5.346, 3.835, 8.586], [0.368, 8.972, 6.892], [9.111, 5.101, 0.225], [2.139, 4.548, 3.726], [10.732, 8.363, 4.346], [5.497, 1.833, 0.035], [8.048, 0.358, 1.316], [2.571, 4.909, 1.16], [5.665, 0.313, 7.342], [7.39, 0.866, 9.849], [10.328, 10.3, 0.455], [1.655, 10.274, 5.211], [5.12, 4.532, 0.699], [10.138, 8.385, 9.396], [4.739, 7.574, 10.174], [8.45, 10.592, 8.382], [0.892, 3.696, 9.087], [6.238, 4.435, 2.79], [8.364, 3.226, 1.643], [5.229, 10.99, 1.682], [11.239, 5.315, 4.737], [5.84, 7.461, 4.782], [2.878, 8.631, 0.556], [8.759, 8.425, 6.955], [10.637, 1.432, 1.695], [3.974, 9.5, 6.213], [3.442, 2.594, 1.82], [6.226, 1.725, 2.744], [7.059, 6.588, 1.019], [9.154, 6.242, 3.148]], "Ta": [[6.592, 3.001, 4.202], [9.332, 5.268, 4.986], [9.45, 6.695, 10.379], [6.923, 7.884, 6.353], [6.363, 7.924, 11.101], [0.384, 10.659, 10.546], [6.482, 0.223, 0.26], [2.134, 5.321, 5.704], [7.22, 4.689, 0.99]], "Ti": [[5.183, 3.384, 10.42], [9.517, 10.928, 2.115], [4.193, 7.15, 4.266], [2.249, 8.825, 6.388], [5.244, 10.677, 5.78], [0.497, 3.182, 4.35], [1.156, 0.676, 2.168], [1.886, 4.411, 10.533], [1.046, 5.083, 2.182], [9.152, 1.151, 5.609], [9.116, 1.079, 9.055]]}}, "run_times": ["melt and quench on the learned potential PET-MAD-S 1.6, 6 runs (96 to 103 atoms): 4,883 to 11,215 s each on 4 vCPUs (AMD EPYC, Intel Xeon).", "r²SCAN+rVV10 relaxation in VASP, 6 runs (96 to 103 atoms): 666 to 1,771 s each on 16 vCPUs (AMD EPYC, Intel Xeon).", "r²SCAN response to a field in VASP, 4 runs (96 to 103 atoms): 1,650 to 4,510 s each on 16 vCPUs (AMD EPYC, Intel Xeon).", "r²SCAN+rVV10 force constants in VASP, 4 runs (96 to 103 atoms): 596 to 1,116 s each on 16 vCPUs (AMD EPYC, Intel Xeon).", "r²SCAN+rVV10 elastic constants in VASP, 6 runs (96 to 103 atoms): 1,048 to 2,642 s each on 16 vCPUs (AMD EPYC, Intel Xeon).", "HSE06 levels in VASP, 4 runs (96 to 103 atoms): 203 to 371 s each on 16 vCPUs (AMD EPYC, Intel Xeon).", "r²SCAN optical spectrum in VASP, 4 runs (96 to 103 atoms): 576 to 1,287 s each on 16 vCPUs (AMD EPYC, Intel Xeon).", "r²SCAN response to a field in VASP (again, by damped steps, as the Born charges had missed their sum rule) (103 atoms): 5,906 s on 16 vCPUs (AMD EPYC)."]}